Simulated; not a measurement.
{"material": "Au(111) on TiO₂-ended BaTiO₃(001) (cubic perovskite structure)", "family": "metal films on oxides and halides", "design": {"metal": "Au(111)", "substrate": "BaTiO3(001):TiO2"}, "interface": "Au(111) on TiO₂-ended BaTiO₃(001) (cubic perovskite structure)", "metal_structure": "fcc", "model": "A clean film on a clean face, at 0 K. It is strained to a common cell with at least six of its atoms to a layer, and never to a smaller one or a multiple of that, even where the two lattices match, so it usually meets the face at many different sites. The work of adhesion is the work to part them, or twice the metal's surface energy if that is less. The contact angle follows from it by the Young–Dupré equation.", "method": "r²SCAN+rVV10 with PAW at 450 eV, in the DFT code. The learned potential PET-MAD searched for the face's reconstruction and the film's placing, and DFT relaxed the lowest that it found, with the ceramic's lower half held and the film's outer layers rigid. There is no dipole correction. Each material's crystal and surface energy, and an insulator's band edges, were calculated once beforehand, and aren't among this design's timed runs.", "check_against_measurements": {"summary": "The work of adhesion was compared with published wetting, mostly read at second hand (Harding 1970, Ogino 1973, Li 1992, Gladkikh 2015, and others). Nearly all is of liquid drops, whose works were divided by 0.78, the median ratio of the liquids' measured tensions to the calculated surface energies. On 46 pairs, changes were 0.73 J/m² off, against 0.84 for predicting none, but changes of substrate alone were no better than predicting none, and Fe, Co and Ni on silica came out about 1 J/m² too low. So the least change is supported only for a change of metal. A single contact angle, fitted to all pairs, does better, at 0.60. Pairs that reacted in the laboratory were left out, though some are allowed here, such as Ti on MgO. The angle was not scored, and the height and the barrier are unchecked. Three pairs that were found later, on Y₂O₃ and BaTiO₃, were missed by 0.4 to 0.6 J/m², and leave those figures nearly as they are. Only 16 of the listed crystals were compared, so the rest are unchecked, as are films of Sb, Bi and compounds.", "properties": {"work of adhesion": {"bar": "missed, with an error in a change of 0.73 J/m² where at most 0.45 was allowed, and 73% of signs right where 80% were needed", "least_change_taken_as_resolved": "0.8 J/m²"}}, "failed": {"a work of adhesion's change between two substrates": "an error in a change of 0.68 J/m², against a bar of 0.45 and 0.60 for predicting no change"}}, "known_limit": "The work to part is the strained film's, while the metal's surface energy is the unstrained one. The contact angle, the cap on the work of adhesion and any interface energy therefore mix the two, and may be biased where the strain changes the film's area by over 5%, as it does in this cell. The size of that bias wasn't calculated.", "warnings": ["A barrier below about 1 eV may be no barrier at all, since r²SCAN's Fermi level stops near its own conduction edge, which lies up to 0.8 eV below HSE06's.", "There is no Hubbard U, and no spin unless the metal is a magnet, so electrons that pass to the oxide's cations are poorly described."], "work_of_adhesion_J_per_m2": 0.82, "work_to_part_J_per_m2": 0.82, "work_to_part_before_sides_relax_J_per_m2": 0.84, "work_to_part_by_PET_MAD_J_per_m2": 0.24, "given_back_as_sides_relax_J_per_m2": {"film": 0.0, "ceramic": 0.02}, "contact_angle_degrees": 109, "metal_surface_energy_J_per_m2": 1.22, "ceramic_surface_energy_mean_of_both_faces_J_per_m2": 1.28, "first_layer_above_highest_ceramic_atom_angstrom": 2.76, "first_layer_to_nearest_ceramic_atom": {"Au–Ba": {"least_angstrom": 4.74, "mean_angstrom": 4.98, "film_atoms": 12, "film_atoms_near_the_least": 7, "near_means_within_angstrom": 0.35}, "Au–O": {"least_angstrom": 2.79, "mean_angstrom": 2.98, "film_atoms": 12, "film_atoms_near_the_least": 11, "near_means_within_angstrom": 0.35}, "Au–Ti": {"least_angstrom": 3.01, "mean_angstrom": 3.28, "film_atoms": 12, "film_atoms_near_the_least": 7, "near_means_within_angstrom": 0.35}}, "in_the_top_angstrom_of_a_cell_of_the_bare_face": "2 O and 1 Ti", "area_angstrom2": 79.3, "film_principal_strains": [-0.0287, -0.0654], "angle_as_laid_between_film_shortest_in_plane_bond_and_face_shortest_repeat_degrees": 14.0, "k_mesh": [5, 2, 1], "electron_barrier_with_HSE06_edges_eV": 0.8, "ceramic_HSE06_gap_on_its_mesh_eV": 3.25, "barrier_range_over_the_middle_atoms_eV": 0.46, "barrier_definition": "The bulk's HSE06 conduction edge, lined up on the electrostatic potential at the slab's middle atoms, less the slab's r²SCAN+rVV10 Fermi level. The range is the span of those atoms' line-ups. That span is between single sites of a thin, relaxed slab, and isn't the mean's error. In 173 test designs the innermost atoms alone moved the mean by at most about 0.25 eV.", "bulk_HSE06_and_r2SCAN_edges_seconds_on_16_CPUs": 14, "structure_relaxed_by_PET_MAD": {"cell_angstrom": [[3.982, 3.982, 0.0], [-7.965, 11.947, 0.0], [0.0, 0.0, 31.473]], "elements": ["Ba", "Ba", "Ba", "Ba", "Ba", "O", "O", "O", "O", "O", "Ti", "Ti", "Ti", "Ti", "Ti", "O", "O", "O", "O", "O", "O", "O", "O", "O", "O", "Ba", "Ba", "Ba", "Ba", "Ba", "O", "O", "O", "O", "O", "Ti", "Ti", "Ti", "Ti", "Ti", "O", "O", "O", "O", "O", "O", "O", "O", "O", "O", "Ba", "Ba", "Ba", "Ba", "Ba", "O", "O", "O", "O", "O", "Ti", "Ti", "Ti", "Ti", "Ti", "O", "O", "O", "O", "O", "O", "O", "O", "O", "O", "Au", "Au", "Au", "Au", "Au", "Au", "Au", "Au", "Au", "Au", "Au", "Au", "Au", "Au", "Au", "Au", "Au", "Au", "Au", "Au", "Au", "Au", "Au", "Au", "Au", "Au", "Au", "Au", "Au", "Au", "Au", "Au", "Au", "Au", "Au", "Au", "Au", "Au", "Au", "Au", "Au", "Au", "Au", "Au", "Au", "Au", "Au", "Au"], "positions_angstrom": [[-3.976, 7.972, 5.522], [-3.976, 11.954, 5.522], [0.006, 0.007, 5.522], [0.006, 3.989, 5.522], [0.006, 7.972, 5.522], [-1.995, 9.952, 5.5], [-5.978, 9.952, 5.5], [1.987, 1.987, 5.5], [1.987, 5.97, 5.5], [-1.995, 5.97, 5.5], [-1.978, 9.97, 7.386], [-5.96, 9.97, 7.386], [2.004, 2.006, 7.386], [2.004, 5.988, 7.386], [-1.978, 5.988, 7.386], [-3.99, 9.952, 7.413], [-3.99, 13.934, 7.413], [-0.008, 1.987, 7.413], [-0.008, 5.969, 7.413], [-0.008, 9.952, 7.413], [-1.995, 7.957, 7.413], [-1.995, 11.939, 7.413], [-5.978, 11.939, 7.413], [1.987, 3.974, 7.413], [-1.995, 3.974, 7.413], [-3.982, 7.965, 9.457], [-3.982, 11.947, 9.457], [0.0, 0.0, 9.457], [0.0, 3.982, 9.457], [0.0, 7.965, 9.457], [-1.991, 9.956, 9.457], [-5.974, 9.956, 9.457], [1.991, 1.991, 9.457], [1.991, 5.974, 9.457], [-1.991, 5.974, 9.457], [-1.922, 9.881, 11.429], [-5.905, 9.882, 11.427], [2.06, 1.918, 11.424], [2.058, 5.899, 11.425], [-1.923, 5.899, 11.428], [-4.038, 9.989, 11.449], [-4.039, 13.972, 11.449], [-0.055, 2.023, 11.451], [-0.052, 6.005, 11.45], [-4.034, 6.006, 11.448], [-2.02, 8.024, 11.45], [-2.021, 12.007, 11.449], [-6.005, 12.008, 11.451], [1.96, 4.041, 11.451], [-2.02, 4.041, 11.451], [-3.961, 7.946, 13.517], [-3.962, 11.928, 13.517], [-7.946, 11.929, 13.519], [0.017, 3.96, 13.52], [0.02, 7.945, 13.517], [-2.016, 9.989, 13.461], [-6.005, 9.987, 13.464], [1.964, 2.023, 13.47], [1.965, 5.998, 13.472], [-2.017, 6.002, 13.465], [-1.91, 9.875, 15.367], [-5.894, 9.877, 15.364], [-5.896, 13.861, 15.366], [2.064, 5.891, 15.371], [-1.912, 5.894, 15.37], [-4.075, 10.011, 15.438], [-4.075, 14.001, 15.463], [-0.097, 2.046, 15.465], [-0.09, 6.03, 15.447], [-0.09, 10.017, 15.452], [-2.04, 8.062, 15.435], [-2.048, 12.045, 15.453], [-6.027, 12.045, 15.451], [1.932, 4.075, 15.464], [-2.046, 4.08, 15.456], [-1.075, 14.098, 18.402], [-0.409, 11.439, 18.389], [-7.709, 20.734, 18.384], [-5.054, 20.073, 18.389], [-4.387, 17.418, 18.399], [-3.725, 14.755, 18.384], [0.923, 16.086, 18.387], [1.58, 13.433, 18.401], [-5.718, 22.725, 18.37], [-3.058, 22.062, 18.37], [-2.394, 19.407, 18.388], [-1.736, 16.752, 18.41], [-0.629, 15.642, 21.013], [0.035, 12.986, 21.016], [-7.268, 22.28, 21.009], [-4.613, 21.616, 21.006], [-3.951, 18.964, 21.006], [-3.287, 16.306, 21.009], [-2.622, 13.651, 21.011], [2.025, 14.978, 21.015], [-5.276, 24.268, 21.01], [-6.606, 19.626, 21.006], [-1.959, 20.954, 21.007], [-1.296, 18.299, 21.01], [-0.205, 17.197, 23.606], [0.458, 14.542, 23.606], [1.122, 11.887, 23.606], [-4.188, 23.17, 23.606], [-3.524, 20.515, 23.606], [-2.86, 17.86, 23.606], [-2.196, 15.205, 23.606], [-1.533, 12.55, 23.606], [-0.869, 9.896, 23.606], [-6.179, 21.179, 23.606], [-5.515, 18.524, 23.606], [-4.851, 15.869, 23.606], [-1.09, 14.099, 25.973], [-0.426, 11.444, 25.973], [-7.728, 20.736, 25.973], [-5.073, 20.073, 25.973], [-4.409, 17.418, 25.973], [-3.745, 14.763, 25.973], [0.901, 16.09, 25.973], [1.565, 13.436, 25.973], [-5.736, 22.728, 25.973], [-3.081, 22.064, 25.973], [-2.418, 19.409, 25.973], [-1.754, 16.754, 25.973]]}, "structure_relaxed_by_DFT": {"cell_angstrom": [[3.982, 3.982, 0.0], [-7.965, 11.947, 0.0], [0.0, 0.0, 31.473]], "elements": ["Ba", "Ba", "Ba", "Ba", "Ba", "O", "O", "O", "O", "O", "Ti", "Ti", "Ti", "Ti", "Ti", "O", "O", "O", "O", "O", "O", "O", "O", "O", "O", "Ba", "Ba", "Ba", "Ba", "Ba", "O", "O", "O", "O", "O", "Ti", "Ti", "Ti", "Ti", "Ti", "O", "O", "O", "O", "O", "O", "O", "O", "O", "O", "Ba", "Ba", "Ba", "Ba", "Ba", "O", "O", "O", "O", "O", "Ti", "Ti", "Ti", "Ti", "Ti", "O", "O", "O", "O", "O", "O", "O", "O", "O", "O", "Au", "Au", "Au", "Au", "Au", "Au", "Au", "Au", "Au", "Au", "Au", "Au", "Au", "Au", "Au", "Au", "Au", "Au", "Au", "Au", "Au", "Au", "Au", "Au", "Au", "Au", "Au", "Au", "Au", "Au", "Au", "Au", "Au", "Au", "Au", "Au", "Au", "Au", "Au", "Au", "Au", "Au", "Au", "Au", "Au", "Au", "Au", "Au"], "positions_angstrom": [[-3.976, 7.972, 5.522], [-3.976, 11.954, 5.522], [0.006, 0.007, 5.522], [0.006, 3.989, 5.522], [0.006, 7.972, 5.522], [-1.995, 9.952, 5.5], [-5.978, 9.952, 5.5], [1.987, 1.987, 5.5], [1.987, 5.97, 5.5], [-1.995, 5.97, 5.5], [-1.978, 9.97, 7.386], [-5.96, 9.97, 7.386], [2.004, 2.006, 7.386], [2.004, 5.988, 7.386], [-1.978, 5.988, 7.386], [-3.99, 9.952, 7.413], [-3.99, 13.934, 7.413], [-0.008, 1.987, 7.413], [-0.008, 5.969, 7.413], [-0.008, 9.952, 7.413], [-1.995, 7.957, 7.413], [-1.995, 11.939, 7.413], [-5.978, 11.939, 7.413], [1.987, 3.974, 7.413], [-1.995, 3.974, 7.413], [-3.982, 7.965, 9.457], [-3.982, 11.947, 9.457], [0.0, 0.0, 9.457], [0.0, 3.982, 9.457], [0.0, 7.965, 9.457], [-1.991, 9.956, 9.457], [-5.974, 9.956, 9.457], [1.991, 1.991, 9.457], [1.991, 5.974, 9.457], [-1.991, 5.974, 9.457], [-1.927, 9.891, 11.415], [-5.909, 9.89, 11.413], [2.056, 1.927, 11.41], [2.055, 5.909, 11.409], [-1.927, 5.909, 11.412], [-4.034, 9.981, 11.446], [-4.035, 13.965, 11.445], [-0.051, 2.017, 11.445], [-0.05, 5.997, 11.446], [-4.032, 5.998, 11.443], [-2.018, 8.011, 11.446], [-2.02, 11.996, 11.443], [-6.002, 11.996, 11.446], [1.963, 4.031, 11.445], [-2.018, 4.028, 11.443], [-3.971, 7.944, 13.515], [-3.968, 11.93, 13.519], [-7.949, 11.934, 13.519], [0.011, 3.961, 13.516], [0.018, 7.95, 13.512], [-2.017, 9.984, 13.462], [-6.006, 9.98, 13.466], [1.964, 2.017, 13.472], [1.969, 5.994, 13.472], [-2.02, 5.992, 13.463], [-1.917, 9.864, 15.36], [-5.896, 9.875, 15.358], [-5.895, 13.868, 15.36], [2.052, 5.891, 15.361], [-1.908, 5.9, 15.355], [-4.073, 9.996, 15.427], [-4.067, 14.009, 15.454], [-0.1, 2.023, 15.466], [-0.079, 6.025, 15.422], [-0.092, 9.999, 15.45], [-2.04, 8.041, 15.414], [-2.057, 12.034, 15.454], [-6.014, 12.041, 15.445], [1.92, 4.057, 15.448], [-2.03, 4.072, 15.452], [-1.053, 14.092, 18.272], [-0.38, 11.438, 18.216], [-7.692, 20.73, 18.208], [-5.041, 20.068, 18.201], [-4.37, 17.416, 18.194], [-3.7, 14.744, 18.176], [0.949, 16.077, 18.196], [1.608, 13.436, 18.302], [-5.7, 22.718, 18.268], [-3.041, 22.053, 18.233], [-2.37, 19.398, 18.184], [-1.718, 16.746, 18.247], [-0.602, 15.652, 20.849], [0.059, 12.991, 20.869], [-7.243, 22.286, 20.866], [-4.583, 21.618, 20.86], [-3.922, 18.97, 20.826], [-3.264, 16.312, 20.834], [-2.6, 13.66, 20.853], [2.05, 14.989, 20.87], [-5.245, 24.274, 20.868], [-6.578, 19.631, 20.853], [-1.929, 20.958, 20.84], [-1.269, 18.306, 20.839], [-0.229, 17.198, 23.362], [0.435, 14.543, 23.362], [1.098, 11.888, 23.362], [-4.212, 23.171, 23.362], [-3.548, 20.516, 23.362], [-2.884, 17.861, 23.362], [-2.22, 15.206, 23.362], [-1.557, 12.552, 23.362], [-0.893, 9.896, 23.362], [-6.203, 21.18, 23.362], [-5.539, 18.525, 23.362], [-4.875, 15.87, 23.362], [-1.114, 14.1, 25.729], [-0.45, 11.445, 25.729], [-7.751, 20.738, 25.729], [-5.096, 20.074, 25.729], [-4.433, 17.419, 25.729], [-3.769, 14.764, 25.729], [0.877, 16.091, 25.729], [1.541, 13.436, 25.729], [-5.76, 22.729, 25.729], [-3.105, 22.065, 25.729], [-2.442, 19.41, 25.729], [-1.778, 16.755, 25.729]]}, "run_times": ["search of a film's placings with PET-MAD (123 atoms): 172 s on 16 vCPUs (AMD EPYC).", "r²SCAN+rVV10 relaxation of a slab, 5 runs (48 to 123 atoms): 92 to 603 s each on 16 vCPUs (AMD EPYC).", "r²SCAN+rVV10 levels of a slab (123 atoms): 191 s on 16 vCPUs (Intel Xeon)."]}